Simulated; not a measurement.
{"formula": "CuTaO3", "space_group": "C2/m", "property": "refractive index and optical absorption", "method": {"name": "r²SCAN by independent particles, moved to HSE06's gap, without excitons, local fields, phonons or spin–orbit coupling", "program": "dft", "known_error": "In our tests on 54 crystals with direct gaps over 1.2 eV, it missed the refractive index measured below the gap by 3% on average, while Abbe numbers were about a quarter too high, and absorption near the edge was often only half the measured."}, "notes": ["The onsets share the error of HSE06's gap. In our tests on 25 oxides of early transition metals to which it gave 2 to 4 eV, HSE06 missed the measured gap, mostly an edge of absorption, by 0.4 eV on average, and was usually too wide.", "Coordinates of k are in the reciprocal axes of the conventional cell.", "The remaining notes are on the crystal's structure and ground state.", "r²SCAN binds monovalent Cu in oxides too weakly against divalent Cu and the metal, by about 0.1 eV for each Cu atom in our test against measurement. So it makes Cu₂O unstable against CuO and Cu, though the real one is stable.", "r²SCAN puts Cu's and Ag's filled d levels too high, so such a compound's gap is typically 0.8 to 1.5 eV too narrow, and can close."], "caution": "The crystal's structure or ground state is in some doubt; see the notes after the results.", "values": {"refractive_index_at_long_wavelengths": 2.16, "electronic_permittivity": 4.66, "refractive_index_at_589_nm": 2.26, "refractive_index_at_589_nm_by_polarisation": {"along b": 2.19, "at 14° from a": 2.25, "at 13° from c": 2.35}, "birefringence_at_long_wavelengths": 0.14, "birefringence_at_589_nm": 0.159, "abbe_number": 12, "onset_of_direct_absorption_at_1_per_μm_eV": 2.93, "onset_above_band_gap_eV": 0.05, "onset_of_direct_absorption_at_10_per_μm_eV": 3.5, "direct_absorption_at_589_nm_per_μm": 0, "efficiency_of_an_ideal_solar_cell_0.5_μm_thick_by_direct_absorption_percent": 4.9}, "structure": {"cell": {"a": 9.523, "b": 8.534, "c": 6.762, "beta": 90.21}, "sites": [["Cu", "4g", 0, 0.1542, 0], ["Cu", "4i", 0.2187, 0, 0.2034], ["Ta", "4h", 0, 0.2005, 0.5], ["Ta", "4i", 0.252, 0, 0.7294], ["O", "4i", 0.1287, 0, 0.4431], ["O", "4i", 0.3185, 0, 0.9793], ["O", "8j", 0.0958, 0.1631, 0.7588], ["O", "8j", 0.1312, 0.3386, 0.3915]], "relaxed_in": "r²SCAN", "starting_structure": "a calculated one from the Materials Project"}, "ground_state": {"method": "r²SCAN", "program": "dft", "energy_above_hull_meV_per_atom": 42, "magnetic_order": "none"}, "notes_on_the_results": {"notes": ["Every transition is moved up by 1.10 eV, which makes the least direct gap 2.93 eV, as in HSE06. The band gap in HSE06 is 2.88 eV, and without phonons nothing is absorbed between the two.", "The transition across r²SCAN's least direct gap, at a point near k = (0, 0.55, 0), is weak: its Kane energy 2|p|²/m is 0.04 eV, as a mean over polarisations. No transition at that point up to 3.0 eV higher has a mean Kane energy of 1 eV.", "Some polarisation reaches 1 per μm at 2.93 eV, and at 3.04 eV all of them do, a spread of 0.11 eV. The first polarisation lies along b and the last nearly perpendicular to the ab plane, 90° apart.", "Up to 10 eV, the mean ε₂, smoothed, has peaks of 0.85 at 3.0 eV, 3.0 at 3.8 eV, 3.5 at 4.7 eV and 6.8 at 7.0 eV.", "The mean indices, the absorption, its onsets and the efficiency are from n and k averaged over the three principal polarisations, whose permittivities are the eigenvalues of the complex tensor. The electronic permittivity is the mean of those eigenvalues in the static limit, and so needn't be the mean index squared.", "Sunlight (AM1.5G) offers 2.5 mA/cm² above the band gap of 2.88 eV, of which a film 500 nm thick on a mirror, with no reflection at its front, absorbs 2.1. With only the radiative loss of a perfect absorber with that gap, a film's efficiency would be 4.9%.", "The remaining notes are on the crystal's structure and ground state.", "Learned potentials relaxed some other structures of this formula and put them higher, and DFT didn't calculate them, so one may still be lower."]}, "run_times": {"this_property": ["HSE06 single point with band energies (20 atoms, 45 k-points, bands at 4 k-points): 42 s on 16 vCPUs (AMD EPYC).", "r²SCAN single point with independent-particle optics, 2 runs (20 atoms, 60 k-points): 32 s (1 k-point for the optics, 49 empty bands) and 18 min (80 empty bands) on 4 vCPUs (AMD EPYC).", "Together these used 84 vCPU-minutes."]}}